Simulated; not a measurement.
{"formula": "Zr4PdAs", "space_group": "P4/mcc", "property": "Bader charges", "method": {"name": "r²SCAN, with Bader's analysis of the density", "program": "our DFT code", "known_error": "In our tests on over 100 crystals, our DFT code's and VASP's mean charges of an element differed by 0.01 e in the median, and by about 0.3 e at most, in perchlorates, where our DFT code's match a calculation with all the electrons."}, "notes": ["A Bader charge is not an oxidation state: in a salt it's usually smaller, and in an alloy it also counts how the atoms share the space.", "Our own script averages the atoms' charges, and gives any maximum of the density on a bond between two like atoms of a non-metal or metalloid to those atoms.", "Electrons between the atoms, as in an electride, count as an atom's unless the density has a maximum there."], "values": {"mean_charges_e": {"Zr": 0.81, "Pd": -1.7, "As": -1.54}, "mean_basin_volumes_Å3": {"Zr": 18.8, "Pd": 22.8, "As": 22.2}}, "structure": {"cell": {"a": 6.608, "c": 5.512}, "sites": [["Zr", "8m", 0.1571, 0.3443, 0], ["Pd", "2a", 0, 0, 0.25], ["As", "2c", 0.5, 0.5, 0.25]], "relaxed_in": "r²SCAN", "starting_structure": "a calculated one from the Alexandria database"}, "ground_state": {"method": "r²SCAN", "program": "our DFT code", "energy_above_hull_meV_per_atom": 67, "magnetic_order": "none"}, "run_times": {"this_property": ["Our DFT code, r²SCAN single point with Bader charges (12 atoms, 360 k-points): 36 s on 4 vCPUs (AMD EPYC)."]}}